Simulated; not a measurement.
{"formula": "CuTi2S4", "space_group": "R-3m", "property": "magnetocrystalline anisotropy and orbital moments", "method": {"name": "r²SCAN with spin–orbit coupling, in the projected form, by second variation, summed by tetrahedra, without the spins' canting", "program": "dft", "known_error": "On 20 ferromagnetic metals in our tests, given their measured structures and orders, it had the measured easy direction for 16 and the anisotropy constant within a factor of two for 10, but another order can reverse its sign. r²SCAN has no unique form for spins that can tilt. On 60 random magnets with small cells, in the DFT code but with smearing, older PAW data and coarser k-meshes, the spin–orbit part in its multicollinear form, which we trust less, differed from the projected form's by a median of 21%, and had the other sign for 6."}, "notes": ["The anisotropy is for 0 K, and includes the dipolar energy. We haven't tested the orbital moments against measurements.", "An element's sites are numbered as they come in the structure.", "The remaining notes are on the crystal's structure and ground state.", "A real form can lie above another if it is made at high pressure or temperature. DFT can also misrank two forms, as r²SCAN puts rutile above anatase, and hcp Co above bcc.", "Without a U, r²SCAN can turn an insulating sulfide or selenide with moments into a metal, as r²SCAN did GaV₄S₈ in our tests, though most such metals had no gap in HSE06 either.", "r²SCAN can give a metal moments that are too large, or that the real one lacks, and can choose the wrong order."], "caution": "The crystal's structure or ground state is in some doubt; see the notes after the results.", "values": {"anisotropy_constant_MJ_per_m3": 0.022, "anisotropy_energy_meV_per_magnetic_atom": 0.0096, "easy_axis": "c", "direction_is_clear_of_the_k_point_error": true, "spin_magnetisation_T": 0.09, "orbital_moments_μB": {"spins along c": {"Cu1": 0.002, "Cu2": 0.004, "Ti1": -0.033, "Ti2": -0.004, "Ti3": -0.007}, "spins along a": {"Cu1": 0.002, "Cu2": 0.002, "Ti1": -0.023, "Ti2": -0.002, "Ti3": -0.008}}}, "structure": {"cell": {"a": 7.022, "c": 34.694}, "sites": [["Cu", "6c", 0, 0, 0.1465], ["Cu", "6c", 0, 0, 0.3127], ["Ti", "3a", 0, 0, 0], ["Ti", "3b", 0, 0, 0.5], ["Ti", "18h", 0.1662, 0.8338, 0.2511], ["S", "6c", 0, 0, 0.2115], ["S", "6c", 0, 0, 0.3767], ["S", "18h", 0.1593, 0.8407, 0.5422], ["S", "18h", 0.1603, 0.8397, 0.9563]], "relaxed_in": "r²SCAN", "starting_structure": "a measured one from the Crystallography Open Database"}, "ground_state": {"method": "r²SCAN", "program": "dft", "energy_above_hull_meV_per_atom": 22, "magnetic_order": "ferromagnetic", "kind_of_order_is_decided_in_this_method": false}, "notes_on_the_results": {"notes": ["Spin–orbit coupling is added to the collinear state by second variation. In r²SCAN the spin moments within atomic spheres are Cu2 −0.04, Ti1 0.73, Ti2 0.15, Ti3 0.40, S4 −0.04 μB.", "The easy axis is c. Spins at right angles to it, along a, cost 0.0096 meV per magnetic atom more, so K = 0.0217 MJ/m³, to within about 0.0013 from the k-points and how they are summed.", "In meV per magnetic atom, the energy along a less that along c is made of +0.0089 from spin–orbit coupling in second variation with smearing, +0.0011 from removing the smearing and −0.0004 from the dipolar fields between the atoms (without a sample's shape). Half the change in each element's spin–orbit energy is Cu +0.0016, Ti +0.0067, S +0.0006. That splits what two elements cause together equally between them, and would add up to the first part if second order were exact.", "Orbital moments are means over a site's atoms, projected on orthogonalised (Löwdin) atomic orbitals, in second variation, and positive where parallel to the atom's spin.", "The anisotropy field 2|K|/M would be 0.61 T and the hardness 1.83, but no field, magnetic hardness or energy product is given as a value where μ₀M is under 0.2 T.", "The dipolar part is summed over the spin density of the run without spin–orbit coupling. It leaves out each atom's field on itself, taking an atom to be all the points that lie nearest to it. With touching spheres as the atoms, it would be −0.0003 meV per magnetic atom, in place of −0.0004.", "In its projected form, r²SCAN sees the spin density only along the direction that is being tested, so a tilt of the spins away from that direction has no exchange field. Symmetry lets the spins cant when they lie along some of these directions. The projected form leaves out the energy of that canting, which can exceed the whole anisotropy, and reverse its sign.", "The finest k-mesh has 864 points. The directions' energies are summed on it by tetrahedra, which have no smearing but converge more slowly with the k-mesh. The density, the spin and orbital moments and the elements' shares have a Gaussian smearing of 0.1 eV. The PAW data and the cutoff, of 495 eV, are the defaults of the DFT code.", "The remaining notes are on the crystal's structure and ground state.", "The crystal lies 22 meV per atom above another structure of this formula, a measured one (COD 4311684) in space group Fd-3m.", "The magnetic order is undecided, since the lowest states are too close to rank with confidence."]}, "run_times": {"this_property": ["r²SCAN single point (28 atoms, 108 k-points, spin-polarised): 62 s on 8 vCPUs (Intel Xeon).", "NumPy and SciPy, dipolar sum over the spin density: 34 s on 8 vCPUs (Intel Xeon).", "r²SCAN single point with force-theorem magnetic anisotropy, continued from the converged state (28 atoms, 108 k-points, 864-point k-mesh for the non-self-consistent bands, spin-polarised): 7.4 min on 8 vCPUs (Intel Xeon).", "Together these used 72 vCPU-minutes."]}}